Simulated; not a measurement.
{"formula": "MgIr2O6", "space_group": "P321", "property": "Bader charges", "method": {"name": "r²SCAN, with Bader's analysis of the density", "program": "our DFT code", "known_error": "In our tests on over 100 crystals, our DFT code's and VASP's mean charges of an element differed by 0.01 e in the median, and by about 0.3 e at most, in perchlorates, where our DFT code's match a calculation with all the electrons."}, "notes": ["A Bader charge is not an oxidation state: in a salt it's usually smaller, and in an alloy it also counts how the atoms share the space.", "Our own script averages the atoms' charges, and gives any maximum of the density on a bond between two like atoms of a non-metal or metalloid to those atoms.", "Electrons between the atoms, as in an electride, count as an atom's unless the density has a maximum there.", "The values leave out spin–orbit coupling.", "The remaining notes are on the crystal's structure and ground state.", "Without a U, r²SCAN can turn an insulating oxide or halide with moments into a metal.", "The magnetic orders were compared without spin–orbit coupling, which is strong on Ir, and can change which is lowest.", "r²SCAN can give a metal moments that are too large, or that the real one lacks, and can choose the wrong order."], "caution": "The crystal's structure or ground state is in some doubt; see the notes after the results.", "structure": {"cell": {"a": 8.621, "c": 4.274}, "sites": [["Mg", "1a", 0, 0, 0], ["Mg", "2d", "1/3", "2/3", 0.4977], ["Ir", "3e", 0.3414, 0, 0], ["Ir", "3f", 0.675, 0, 0.5], ["O", "6g", 0.1075, 0.561, 0.2504], ["O", "6g", 0.1092, 0.2262, 0.2436], ["O", "6g", 0.2169, 0.4406, 0.745]], "relaxed_in": "r²SCAN", "starting_structure": "a calculated one from the Alexandria database"}, "values": {"mean_charges_e": {"Mg": 1.75, "Ir": 2.05, "O": -0.98}, "mean_basin_volumes_Å3": {"Mg": 4.2, "Ir": 11.4, "O": 10.8}}, "ground_state": {"method": "r²SCAN", "program": "our DFT code", "energy_above_hull_meV_per_atom": 90, "magnetic_order": "antiferromagnetic"}, "notes_on_the_results": {"notes": ["The remaining notes are on the crystal's structure and ground state.", "The crystal lies 90 meV per atom above another structure of this formula, one built by analogy with a form of MgRu₂O₆, in space group P4_2/mnm.", "In its magnetic order, a distortion shifts atoms by up to 0.02 Å, which is averaged out in the structure that is given.", "By the formula's charges, its Ir has four 5d electrons, and in an octahedron spin–orbit coupling usually leaves such an ion with no moment (J = 0). So the real crystal may well have no moments on Ir, and no order of them. In our tests K₂OsBr₆ and Ba₂YIrO₆ kept their moments even with the coupling, though both are really non-magnetic (Warzanowski et al., doi:10.1103/PhysRevB.108.125120, 2023; and Hammerath et al., arXiv:1707.06027, 2017)."]}, "run_times": {"this_property": ["Our DFT code, r²SCAN single point with Bader charges (54 atoms, 180 k-points, spin-polarised): 16 min on 16 vCPUs (AMD EPYC)."]}}